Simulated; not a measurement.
{"formula": "Cs4HClF2", "space_group": "P2/m", "property": "refractive index and optical absorption", "method": {"name": "r²SCAN+rVV10 by independent particles, moved to HSE06's gap, without excitons, local fields, phonons or spin–orbit coupling", "program": "dft", "known_error": "In our tests on 54 crystals with direct gaps over 1.2 eV, it missed the refractive index measured below the gap by 3% on average, while Abbe numbers were about a quarter too high, and absorption near the edge was often only half the measured."}, "notes": ["The onsets rest on HSE06's gap, which is too narrow in such halides, and leave out excitons, which lower a real edge and so take back part of that error. In our tests on five, that gap lay from 1.5 eV under the measured edge of absorption to 0.3 above it.", "Coordinates of k are in the reciprocal axes of the conventional cell.", "The remaining notes are on the crystal's structure and ground state.", "The gap in r²SCAN+rVV10 is typically 20 to 30% too narrow, by our tests."], "values": {"refractive_index_at_long_wavelengths": 1.6, "electronic_permittivity": 2.55, "refractive_index_at_589_nm": 1.62, "refractive_index_at_589_nm_by_polarisation": {"along b": 1.62, "along a": 1.62, "perpendicular to the ab plane": 1.63}, "birefringence_at_long_wavelengths": 0.011, "birefringence_at_589_nm": 0.012, "abbe_number": 36, "onset_of_direct_absorption_at_1_per_μm_eV": 4.65, "onset_above_band_gap_eV": 0.27, "onset_of_direct_absorption_at_10_per_μm_eV": 4.96, "direct_absorption_at_589_nm_per_μm": 0, "efficiency_of_an_ideal_solar_cell_0.5_μm_thick_by_direct_absorption_percent": 0.0}, "structure": {"cell": {"a": 7.669, "b": 4.409, "c": 7.815, "beta": 109.01}, "sites": [["Cs", "2m", 0.2284, 0, 0.7147], ["Cs", "2n", 0.2487, 0.5, 0.2766], ["H", "1a", 0, 0, 0], ["Cl", "1e", 0.5, 0.5, 0], ["F", "1f", 0, 0.5, 0.5], ["F", "1g", 0.5, 0, 0.5]], "relaxed_in": "r²SCAN+rVV10", "starting_structure": "a calculated one from the Alexandria database"}, "ground_state": {"method": "r²SCAN+rVV10", "program": "dft", "energy_above_hull_meV_per_atom": 37, "magnetic_order": "none"}, "notes_on_the_results": {"notes": ["Every transition is moved up by 0.81 eV, which makes the least direct gap 4.48 eV, as in HSE06. The band gap in HSE06 is 4.37 eV, and without phonons nothing is absorbed between the two.", "The transition across r²SCAN+rVV10's least direct gap, at the zone-boundary point k = (0.5, 0.5, −0.5), is forbidden or nearly so: its Kane energy 2|p|²/m is under 0.01 eV. The first transition at that point whose mean Kane energy is 1 eV or more lies 2.53 eV higher.", "Some polarisation reaches 1 per μm at 4.58 eV, and at 4.74 eV all of them do, a spread of 0.16 eV. The first polarisation lies along b and the last at 7° from c, 90° apart.", "Up to 11 eV, the mean ε₂, smoothed by 0.1 eV, has peaks of 1.1 at 5.1 eV, 1.4 at 9.3 eV, 1.9 at 9.9 eV and 2.2 at 10.7 eV."]}, "run_times": {"this_property": ["HSE06 single point with band energies (8 atoms, 30 k-points, bands at 8 k-points): 10 s on 16 vCPUs (Intel Xeon).", "r²SCAN+rVV10 single point with independent-particle optics (8 atoms, 80 k-points, 73 bands, k·p interpolation between the k-points): 46 s on 4 vCPUs (Intel Xeon).", "r²SCAN+rVV10 single point with independent-particle optics (8 atoms, 80 k-points, 1 k-point for the optics, 22 empty bands): 29 s on 4 vCPUs (Intel Xeon).", "Together these used 7.7 vCPU-minutes."]}}